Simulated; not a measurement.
{"formula": "BeSnP2", "space_group": "I-42d", "property": "vacancy", "of": {"defect": "Be vacancy", "charge": 0}, "method": {"name": "r²SCAN supercell, relaxed in a fixed cell", "program": "our DFT code", "known_error": "In 25 pure metals the vacancy's energy was 0.3 eV from the measured one on average and up to 1.1 eV off, and five vacancies other than O's in compounds with a gap were 0.2 to 1.1 eV too low; no alloy or metallic compound was checked, and of magnetic compounds only two oxides, whose O vacancies were 0.3 and 0.9 eV too high."}, "notes": ["It is in a supercell of 64 atoms that repeats every 10.8 Å.", "In the compound the chemical potential of Be is at most its element's, and wherever it is lower, the vacancy costs less by as much.", "This functional tends to spread holes that may really be localised, with a distortion and a deep level, and no starting structure was made to localise a single one.", "Only the neutral defect was calculated, though in a crystal with a gap a charged one may cost less.", "The values leave out spin–orbit coupling.", "The remaining notes are on the crystal's structure and ground state.", "The gap in r²SCAN is typically 20 to 30% too narrow, by our tests."], "caution": "Some of these results are doubtful; see the notes after them.", "values": {"formation_energy_with_its_atom_put_in_its_element_eV": 3.61, "the_same_with_no_atom_moved_eV": 3.71, "element_as": "hcp Be (space group P6_3/mmc)", "change_of_net_moment_muB": 0.0, "is_lower_by_another_search": true}, "structure": {"cell": {"a": 5.408, "c": 10.874}, "sites": [["Be", "4a", 0, 0, 0], ["Sn", "4b", 0, 0, 0.5], ["P", "8d", 0.1986, 0.25, 0.125]], "relaxed_in": "r²SCAN", "starting_structure": "a calculated one from the Materials Project"}, "ground_state": {"method": "r²SCAN", "program": "our DFT code", "energy_above_hull_meV_per_atom": 5, "magnetic_order": "none"}, "notes_on_the_results": {"notes": ["The energy with no atom moved is rough, since it adds the gain by relaxing as found on the relaxation's coarser k-points.", "Relaxing moves the nearest atoms: 4 P by 0.05 Å inwards.", "The crystal's gap in r²SCAN is 1.21 eV, and the vacancy leaves 2.0 holes in the valence band or near it. Electrons or holes crowd the band of so small a cell, and an estimate of that, 0.05 eV, has been taken off the energy.", "The final run's finer k-points raised the vacancy's energy by 0.11 eV, which is included. A learned potential (PET-OMat) gave DFT its first guess, and found no other low minimum by pushing the atoms around this vacancy. Two further starting structures for DFT had a new bond between two of the vacancy's anions. Those gave no clearly lower form. Also relaxed: the same site from a starting structure with bonded anions, 0.08 eV higher (its largest move is P's 1.19 Å and its shortest new contact is P–P at 2.33 Å).", "Our separate study of its charges, by VASP in the same functional, gave the neutral vacancy 3.23 eV against its element. So a lower form may have been missed here, though that study's supercell and single k-point may account for a few tenths of an eV."]}, "run_times": {"this_property": ["The learned potential PET-OMat, relaxations of a supercell with a vacancy (63 atoms, 1 defect position): 53 s on 16 vCPUs (AMD EPYC).", "Our DFT code, r²SCAN relaxation in a fixed cell, 4 runs (9 k-points): from 14 s (64 atoms, 4 steps) to 46 s (63 atoms, 9 steps) on 16 vCPUs (AMD EPYC), summing to 1.9 min.", "Our DFT code, r²SCAN single point, 9 runs (63 atoms): from 11 s (16 k-points) to 48 s (9 k-points, spin-polarised) on 16 vCPUs (AMD EPYC), summing to 4.6 min.", "Our DFT code, r²SCAN single point, 2 runs (8 atoms): 6 s (128 k-points) and 6 s (72 k-points) on 4 vCPUs (AMD EPYC).", "Together these used 2.0 vCPU-hours.", "Its runs, timed or not, include those on the perfect crystal, but not any shared ones behind its element's energy."]}}